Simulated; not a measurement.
{"formula": "Fe3Sn", "space_group": "Pm-3m", "property": "Mössbauer parameters", "of": {"nucleus": "119Sn"}, "method": {"name": "r²SCAN", "program": "dft", "known_error": "In our tests its isomer shifts missed 27 measured ones by 0.12 mm/s on average, and its splittings were typically a quarter off, and too large for tin(II)."}, "notes": ["The parameters are for atoms at rest. Velocities are for the γ ray of 23.87 keV.", "The hyperfine field rests on the calculated magnetic order, leaves out its orbital and dipolar parts, and isn't given as a value. At Sb in Pd₂MnSb it was 15% too large (Phys. Rev. C 13, OSTI 7362589).", "The isomer shift is against CaSnO₃ or SnO₂, from the density at the nucleus by a straight line that is fitted to the measured shifts of 27 sites. How well it ranks similar crystals hasn't been tested.", "The values leave out spin–orbit coupling.", "The remaining notes are on the crystal's structure and ground state.", "A real form can lie above another if it is made at high pressure or temperature. DFT can also misrank two forms, as r²SCAN puts rutile above anatase, and hcp Co above bcc.", "r²SCAN puts the magnetic metals Cr, Fe and Co too low in energy beside many of their compounds, so one that has been made can seem unstable, most of all where that element is among its competing phases. r²SCAN puts grey tin, the reference for Sn, about 0.1 eV per atom too far below white tin, the metal (against the real difference in Mehl et al., arXiv:2010.07168). So a metal's formation energy can be about 0.1 eV too high for each Sn atom, as our fit to measured intermetallics also finds, with a wide scatter. That changes its energy above the hull only where elemental Sn is a competing phase.", "r²SCAN can give a metal moments that are too large, or that the real one lacks, and can choose the wrong order."], "structure": {"cell": {"a": 3.825}, "sites": [["Fe", "3c", 0, 0.5, 0.5], ["Sn", "1a", 0, 0, 0]], "relaxed_in": "r²SCAN", "starting_structure": "a calculated one from the Alexandria database"}, "values": {"sites": {"Sn": {"isomer_shift_mm_per_s": 1.43, "quadrupole_splitting_mm_per_s": 0, "contact_hyperfine_field_T": null}}}, "ground_state": {"method": "r²SCAN", "program": "dft", "energy_above_hull_meV_per_atom": 92, "magnetic_order": "ferromagnetic"}, "notes_on_the_results": {"notes": ["At Sn the calculation gives a contact hyperfine field of −2.9 T, counted as positive along the crystal's net spin moment.", "By Löwdin's projections, Sn's valence shell holds 1.47 s and 3.40 p electrons. These counts move charge from anions to cations, so they compare only between sites with like neighbours, and to about 0.03 electron. In a few test crystals an s electron was worth about +3.6 mm/s of shift, and a p electron −0.4.", "The remaining notes are on the crystal's structure and ground state.", "Another structure of this formula, a measured one (COD 1538363) in space group P6_3/mmc, lies 28 meV per atom below the crystal."]}, "run_times": {"this_property": ["r²SCAN single point with electric field gradients (4 atoms, 19,652 k-points, spin-polarised): 35 s on 16 vCPUs (AMD EPYC).", "r²SCAN single point with electric field gradients (4 atoms, 6,750 k-points, spin-polarised): 27 s on 4 vCPUs (AMD EPYC).", "r²SCAN single point (4 atoms, 3,456 k-points, spin-polarised): 21 s on 4 vCPUs (AMD EPYC).", "Together these used 13 vCPU-minutes."]}}